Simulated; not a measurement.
{"formula": "MgHgS2", "space_group": "Pna2_1", "property": "lattice thermal conductivity", "of": {"temperature_K": 600}, "method": {"name": "the phonons' Boltzmann equation with three-phonon, four-phonon and isotope scattering, and wave-like tunnelling between branches, on forces from r²SCAN", "program": "The DFT code, phono3py 4.13 and FourPhonon 1.3, with our own scripts for the force constants", "known_error": "In our tests near 300 K, some in PBEsol, crystals that were too anharmonic for this method or had imaginary modes came out at 0.3 to 4 times the measured value."}, "notes": ["Mg and Hg are ordered here on sites with like surroundings, over which a real sample may mix them at random. The conductivity is the ordered model's. Scattering by disorder is left out, so the disordered alloy's may be several times lower, above all where it mixes unlike masses.", "Wavevectors q are in the reciprocal axes of the conventional cell.", "The values leave out spin–orbit coupling.", "The remaining notes are on the crystal's structure and ground state.", "The gap in r²SCAN is typically 20 to 30% too narrow, by our tests."], "caution": "Some of these results are doubtful; see the notes after them.", "values": {"conductivity_W_per_m_K": null}, "structure": {"cell": {"a": 7.107, "b": 8.167, "c": 6.687}, "sites": [["Mg", "4a", 0.0837, 0.1247, 0], ["Hg", "4a", 0.0874, 0.624, 0.0017], ["S", "4a", 0.0745, 0.1175, 0.3661], ["S", "4a", 0.0894, 0.6334, 0.3859]], "relaxed_in": "r²SCAN", "starting_structure": "a calculated one from the Alexandria database"}, "ground_state": {"method": "r²SCAN", "program": "dft", "energy_above_hull_meV_per_atom": 35, "magnetic_order": "none"}, "notes_on_the_results": {"notes": ["The conductivity isn't settled, since in displacements as large as thermal motion's at 600 K the cubic forces are 36.1% of the harmonic ones, and we trust force constants of the lattice at rest only up to 30%. The fitted force constants give no imaginary phonon.", "Its phonons' widths are on average 9.3% of their frequencies, where we trust this perturbation theory only up to 8%. Without four-phonon scattering, whose calculated rates are unsure once they are so high, the mean width would be 5.9%. The solution itself came to 0.55 W/(m K), as a mean over directions. That and the figures below may be far off, and count as no values. In our tests, crystals that were too anharmonic mostly came out at 0.4 to 0.9 times their measured conductivities, but CuI at 4 times. The force constants were fitted to the forces in 86 randomly displaced supercells, with Born charges found by perturbation theory with r²SCAN.", "By direction, the solution came to 0.54 W/(m K) along a, 0.54 along b and 0.57 along c.", "The heat capacity is 1.67 MJ/(m³ K). In displacements as large as classical thermal motion's, the cubic forces are 36% of the harmonic ones. The strongest bonds set that figure, which says little of a loosely held atom. Over all the modes, most of which carry little heat, the phonons' widths are on average 9.3% of their frequencies, and would be 5.9% without four-phonon scattering. Four-phonon collisions make 39% of the scattering of those that carry the heat.", "Half of the heat is carried by phonons below 25 cm⁻¹, and nine tenths below 196, in a spectrum that reaches 389 and whose widest gap runs from 288 to 309. Half is carried by free paths of over 4.7 nm, in modes that hold 0.66% of the heat capacity. Half is carried by phonons that are faster than 1.5 km/s, and half by those that live longer than 3.7 ps. These medians follow whichever modes still carry the heat, so more scattering can raise them.", "By frequency, in steps of 50 cm⁻¹ from zero, the shares of the heat are 62, 5, 20, 3, 1, 1 and 4%, with 3% above 350. By branch, counted from the lowest at each wavevector, the first 6 carry 20, 25, 7, 1, 3 and 2%, and the other 42 together 43%.", "These are the 8 modes with the largest shares of the heat on this mesh of 441 wavevectors, each with its number of equivalent wavevectors, its frequency, speed and lifetime, and their joint share: branch 2 at q = (0, 1/7, 0), ×2, 11 cm⁻¹, 1.7 km/s, 48 ps, 3.8%; branch 2 at q = (1/7, 0, 1/9), ×4, 16 cm⁻¹, 2.1 km/s, 16 ps, 3.3%; branch 2 at q = (1/7, 1/7, 1/9), ×8, 18 cm⁻¹, 1.6 km/s, 15 ps, 3.2%; branch 2 at q = (0, 1/7, 1/9), ×4, 16 cm⁻¹, 2.2 km/s, 15 ps, 3.0%; branch 1 at q = (0, 1/7, 0), ×2, 11 cm⁻¹, 1.7 km/s, 38 ps, 3.0%; branch 2 at q = (0, 0, 1/9), ×2, 9 cm⁻¹, 1.6 km/s, 47 ps, 2.9%; branch 3 at q = (0, 1/7, 0), ×2, 23 cm⁻¹, 3.5 km/s, 8.5 ps, 2.8%; branch 3 at q = (1/7, 0, 0), ×2, 25 cm⁻¹, 3.0 km/s, 9.6 ps, 2.8%. The modes nearest Γ also stand for the longer waves that the mesh misses, so their shares, and those of the lowest frequencies, depend on the mesh. The four-phonon rates are sampled at random, so the lifetime and share of a mode that is scattered mostly that way can be far off.", "It would be 54% higher without four-phonon scattering, 1% higher with one isotope of each element, and the same by relaxation times. Tunnelling between modes gives 41% of it, or 0.22 W/(m K), which is left out of the shares of the heat above. Our own correction for the longest sound waves, which phono3py's mesh samples poorly, gives 9% of the conductivity. In grains of 100 nm, whose walls scatter every phonon, it is 0.50 W/(m K), or 91% as much. That includes 0.22 W/(m K) of tunnelling, which was calculated again with the walls' scattering added to the modes' widths. Of the heat in those grains, tunnelling aside, half is carried below 40 cm⁻¹ and nine tenths below 274, and the lowest three branches carry 43%. With tunnelling, the conductivity within such a grain is 0.49 W/(m K) along a, 0.48 along b and 0.51 along c. Tunnelling isn't calculated again for the mean values without four-phonon scattering and with one isotope of each element, but is held at 0.22 W/(m K).", "By the fitted force constants, the lowest optical mode at Γ is 27 cm⁻¹, moving the atoms mostly along a, with 93% of its kinetic energy on Hg; and the lowest mode of the waves that double the cell, at q = (1/2, 0, 0), is 25 cm⁻¹, with 88% of its kinetic energy on Hg and 10% on S. Under 40 cm⁻¹ the fit can be off by tens of cm⁻¹, and can hide a weak instability. A mode can be low because its atoms are heavy, so these shares needn't show which atom is held most loosely.", "At 600 K its phonons are strongly damped. Heat then also shifts their frequencies, which is left out, and can change the value by a third or more.", "A separate calculation of its harmonic spectrum, by frozen waves, found no imaginary mode at its own wavevectors."]}, "run_times": {"this_property": ["Drawing of randomly displaced supercells: 1 s on 4 vCPUs (Intel Xeon).", "r²SCAN single point, 90 runs: from 7 s (64 atoms, 4 k-points) to 65 s (80 atoms, 12 k-points) on 16 vCPUs, summing to 26 min.", "r²SCAN DFPT permittivity and Born charges with their ground state (16 atoms, 48 k-points, 150-point k-mesh for the density and further k-points of its own for the field's response): 99 s on 16 vCPUs (Intel Xeon).", "phono3py and FourPhonon, phonon Boltzmann transport with three-phonon scattering and randomly sampled four-phonon processes, after a fit of force constants to given forces (16 atoms, 441 three-phonon q-points): 3.1 min on 16 vCPUs (Intel Xeon).", "Together these used 8.3 vCPU-hours."]}}